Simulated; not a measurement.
{"formula": "W3Se4S2", "space_group": "P-6m2", "property": "point defect", "of": {"defect": "N on Se's site", "site": ["Se", "2g", 0, 0, 0.4038]}, "method": {"name": "HSE06 supercell at one k-point, with the atoms held where r²SCAN+rVV10 left them after a search in PBEsol, and corrected for its size", "program": "VASP 6.6.1, with our DFT code for the band gap and the permittivities, and pydefect 0.10.1 for the correction"}, "notes": ["Only the nearest neighbours are listed, so longer bonds may be left out.", "The remaining notes are on the crystal's structure and ground state.", "With spin–orbit coupling a gap in r²SCAN+rVV10 is usually too narrow, so it needn't be nearer the real one than the gap without."], "caution": "Some of these results are doubtful; see the notes after them.", "structure": {"cell": {"a": 3.253, "c": 20.001}, "sites": [["W", "1a", 0, 0, 0], ["W", "2h", "1/3", "2/3", 0.3197], ["Se", "2g", 0, 0, 0.2356], ["Se", "2g", 0, 0, 0.4038], ["S", "2h", "1/3", "2/3", 0.0768]], "relaxed_in": "r²SCAN+rVV10", "starting_structure": "a calculated one from the Alexandria database"}, "values": {"host_band_gap_eV": 1.07, "stable_charges": [0, -1], "transition_levels": [{"charges": "0/-1", "above_valence_band_eV": null, "below_conduction_band_eV": null}]}, "ground_state": {"method": "r²SCAN+rVV10", "program": "our DFT code", "energy_above_hull_meV_per_atom": 21, "magnetic_order": "none"}, "notes_on_the_results": {"notes": ["The perfect crystal gains by a distortion that a defect or a carrier set off in another calculation, so it is probably unstable at 0 K, and these numbers are for the undistorted form.", "Charges from +1 to −1 were calculated, in a supercell of 81 atoms whose images lie 9.8 Å apart. There, at one mean-value k-point, away from Γ, VASP relaxed nine defect structures with PBEsol, and then, with r²SCAN+rVV10, the best at each charge that the defect held. A relaxation stops, often at its first step in the second functional, once it is predicted to gain under 4 meV more in the first or 8 meV in the second, and that gain is counted. One that runs out of steps may have up to 50 meV left. The size correction (after Kumagai and Oba) uses a static permittivity of 5.3 to 13.9 by axis. Of two sites it is on the one that is lowest at a charge of −1, by 0.04 eV in PBEsol. Its other charges were started only there, and on another site its levels may differ.", "VASP then ran HSE06 on two of the defect's structures and on the perfect cell, with the atoms held. Those are the states that were stable in r²SCAN or might become so, and the hybrid hasn't tested any other charge. The valence-band top is the perfect cell's highest level, moved by r²SCAN's step from its k-point to the true top, and the gap of 1.1 eV is HSE06's by our DFT code. These values leave out spin–orbit coupling, which narrows the ground state's gap by 0.14 eV.", "A carrier that is widely spread in r²SCAN isn't shown to be localised in the hybrid. In so small a cell its exchange with itself and the size correction then make its level too deep, so that isn't settled.", "As the Fermi level rises through the gap, the defect's charge goes from 0 to −1. (0/−1) isn't settled, and came out 0.81 eV above the valence-band top and 0.27 eV below the conduction-band bottom. No positive state was found to be stable in the gap.", "Counting from the valence-band top, the study from r²SCAN+rVV10's energies, in the same gap, has (0/−1) at 0.70 eV.", "At a charge of −1, it has 3 W at 2.01 Å, where Se had 3 W at 2.52 Å, and lies 0.7 Å off the site. At a charge of 0, with one unpaired electron and 68% of the atoms' spin on two W and one N, it has 3 W at 2.01 Å, where Se had 3 W at 2.52 Å, and lies 0.7 Å off the site.", "The remaining notes are on the crystal's structure and ground state.", "At its size, the gap in r²SCAN+rVV10 is typically 20 to 40% too narrow, by our tests, and can be under half the real one."], "on_the_method": {"known_error": "Only two deep acceptors' levels were checked, which were 0.06 and 0.13 eV deeper than measured."}}, "run_times": {"this_property": ["Our DFT code, r²SCAN single point, 2 runs (9 atoms): 12 s (98 k-points) and 19 s (288 k-points) on 4 vCPUs (AMD EPYC).", "Our DFT code, r²SCAN single point with band energies, 3 runs (9 atoms, 200 k-points): from 18 s (bands at 6 k-points) to 24 s (bands at 79 k-points) on 4 vCPUs (AMD EPYC), summing to 65 s.", "Our DFT code, HSE06 single point with band energies (9 atoms, 128 k-points, bands at 3 k-points): 1.8 min on 16 vCPUs (Intel Xeon).", "Our DFT code, HSE06 single point (9 atoms, 128 k-points): 55 s on 16 vCPUs (Intel Xeon).", "Our DFT code, r²SCAN single point with band energies (9 atoms, 162 k-points, bands at 4 k-points): 13 s on 4 vCPUs (Intel Xeon).", "Our DFT code, r²SCAN DFPT Γ-point phonons, permittivity and Born charges with their ground state (9 atoms, 200 k-points, further k-points of its own for the field's response): 65 s on 16 vCPUs (Intel Xeon).", "pydefect, finite-size charge corrections, 15 runs: 2 to 4 s each on 4 vCPUs, summing to 45 s.", "Its runs, timed or not, include those on the perfect crystal, and the semilocal search for the defect's structures."]}}